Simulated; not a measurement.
{"formula": "SbOCl", "space_group": "P2_1/c", "property": "band gap under pressure", "method": {"name": "r²SCAN, from cells of slightly less and more volume with the shape and atoms relaxed, at 0 K", "program": "dft", "known_error": "In our tests of r²SCAN on nine mostly stiff crystals without moments, the gap's dE/d ln V was on average 1.0 eV from the measured one and its dE/dP 7 meV per GPa, though a soft crystal's error per GPa can be many times that."}, "notes": ["The slopes leave out spin–orbit coupling, which can change them.", "The remaining notes are on the crystal's structure and ground state.", "The gap in r²SCAN is typically 20 to 30% too narrow, by our tests.", "With spin–orbit coupling a gap in r²SCAN is usually too narrow, so it needn't be nearer the real one than the gap without."], "caution": "Some of these results are doubtful; see the notes after them.", "structure": {"cell": {"a": 8.012, "b": 11.021, "c": 9.644, "beta": 103.63}, "sites": [["Sb", "4e", 0.0287, 0.1677, 0.2344], ["Sb", "4e", 0.2169, 0.5259, 0.0765], ["Sb", "4e", 0.4085, 0.7427, 0.4081], ["O", "4e", 0.0301, 0.067, 0.4077], ["O", "4e", 0.2159, 0.6607, 0.9441], ["O", "4e", 0.2229, 0.6593, 0.2588], ["Cl", "4e", 0.097, 0.1465, 0.867], ["Cl", "4e", 0.3806, 0.598, 0.5883], ["Cl", "4e", 0.395, 0.1089, 0.3496]], "relaxed_in": "r²SCAN", "starting_structure": "a calculated one from the Materials Project"}, "values": {"gap_slope_with_pressure_meV_per_GPa": -39.3, "gap_slope_with_log_volume_eV": 0.62, "least_direct_gap_slope_with_log_volume_eV": 0.41, "hydrostatic_bulk_modulus_GPa": 15.9}, "ground_state": {"method": "r²SCAN", "program": "dft", "energy_above_hull_meV_per_atom": 0, "band_gap_eV": 3.59, "band_gap_with_spin_orbit_eV": 3.49, "magnetic_order": "none"}, "notes_on_the_results": {"notes": ["With 2% less and more volume (steps of 0.02 in ln V), and the shape and atoms relaxed, the pressure changes by +0.34 and −0.30 GPa, which is a bulk modulus of 15.9 GPa. Each 1% of volume changes a by 0.22%, b by 0.59% and c by 0.17%, and the angles too.", "The r²SCAN gap changes by −14 meV when squeezed and by +11 meV when stretched, so dE/d ln V is 0.62 eV and dE/dP is −39.3 meV per GPa.", "The least direct gap changes by −9 meV when squeezed and by +7 meV when stretched, so its dE/d ln V is 0.41 eV and its dE/dP is −25.5 meV per GPa.", "A slope of under 1 eV in the volume is within the method's error, so even its sign is unsure.", "The remaining notes are on the crystal's structure and ground state.", "The ground state's band edges weren't searched for again with spin–orbit coupling, so its gap with that may be too wide."]}, "run_times": {"this_property": ["r²SCAN relaxation in a fixed cell, 7 runs (36 atoms, 48 k-points): from 39 s (1 step) to 4.0 min (8 steps) on 16 vCPUs, summing to 13 min.", "r²SCAN single point with band energies, 3 runs (36 atoms): from 35 s (16 k-points, bands at 25 k-points) to 49 s (12 k-points, bands at 26 k-points) on 16 vCPUs (Intel Xeon), summing to 2.0 min.", "Together these used 4.1 vCPU-hours."]}}